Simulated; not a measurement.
{"formula": "RbInAl2Cl8", "space_group": "R-3", "property": "electric field gradients and quadrupole couplings", "method": {"name": "r²SCAN+rVV10", "program": "dft", "known_error": "In our tests on 74 crystals, 83 quadrupole couplings of various elements lay typically 10% from the measured ones, and within 25% four times in five, though small ones can be far off."}, "notes": ["The gradients are for atoms at rest. Vzz is the tensor's principal value of largest size. A coupling is the size of eQVzz/h, for the isotope's tabulated quadrupole moment Q (Stone, IAEA, INDC(NDS)-0833, 2021). A site's number counts its element's sites in the structure's order.", "Spin–orbit coupling is left out, which can move the gradients at and beside In. In our tests it moved some heavy elements' by next to nothing, and Bi's in Bi₂Se₃ by over half.", "The remaining notes are on the crystal's structure and ground state.", "The gap of a halide in r²SCAN+rVV10 is typically 25 to 35% too narrow, by our tests."], "structure": {"cell": {"a": 6.683, "c": 26.832}, "sites": [["Rb", "3a", 0, 0, 0], ["In", "3b", 0, 0, 0.5], ["Al", "6c", 0, 0, 0.2585], ["Cl", "6c", 0, 0, 0.3383], ["Cl", "18f", 0.0012, 0.4073, 0.4351]], "relaxed_in": "r²SCAN+rVV10", "starting_structure": "a calculated one from the Alexandria database"}, "values": {"sites": {"Rb": {"Vzz_1e21_V_per_m2": -3.02, "asymmetry": 0.0, "isotope": "87Rb", "quadrupole_coupling_size_MHz": 9.75, "highest_NQR_line_MHz": 4.87}, "In": {"Vzz_1e21_V_per_m2": 0.47, "asymmetry": 0.0, "isotope": "115In", "quadrupole_coupling_size_MHz": 8.73, "highest_NQR_line_MHz": 1.45}, "Al": {"Vzz_1e21_V_per_m2": -0.2, "asymmetry": 0.0, "isotope": "27Al", "quadrupole_coupling_size_MHz": 0.722, "highest_NQR_line_MHz": 0.216}, "Cl1": {"Vzz_1e21_V_per_m2": 11.1, "asymmetry": 0.0, "Vzz_axis": "along c (towards a neighbouring Al)", "isotope": "35Cl", "quadrupole_coupling_size_MHz": 21.9, "highest_NQR_line_MHz": 10.9}, "Cl2": {"Vzz_1e21_V_per_m2": 10.8, "asymmetry": 0.31, "Vzz_axis": "towards a neighbouring Al", "isotope": "35Cl", "quadrupole_coupling_size_MHz": 21.3, "highest_NQR_line_MHz": 10.8}}}, "ground_state": {"method": "r²SCAN+rVV10", "program": "dft", "energy_above_hull_meV_per_atom": 9, "magnetic_order": "none"}, "notes_on_the_results": {"notes": ["By Löwdin's projections, Cl1's p orbital along the axis of Vzz holds 1.70 electrons, and the two across it 1.91 each on average; Cl2's p orbital along the axis of Vzz holds 1.69 electrons, and the two across it 1.89 each on average. These counts move charge from anions to cations, so they compare only between sites with like neighbours, and to about 0.03 electron. In our tests such counts followed large changes of a gradient, but not always those of about 10%."]}, "run_times": {"this_property": ["r²SCAN+rVV10 single point with electric field gradients (12 atoms, 196 k-points): 16 s on 16 vCPUs (Intel Xeon).", "r²SCAN+rVV10 single point (12 atoms, 196 k-points): 19 s on 16 vCPUs (Intel Xeon).", "Together these used 9.3 vCPU-minutes."]}}